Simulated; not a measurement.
{"formula": "Ta4MoSe10", "space_group": "R3m", "property": "plasma frequency and Fermi velocity", "method": {"name": "r²SCAN+rVV10", "program": "The DFT code and BoltzTraP2 26.3.1", "known_error": "In our tests on 28 metals, its plasma frequencies missed the measured ones by 13% in the median and were mostly too high, most of all in the magnets Fe and FeSn, at 1.7 and 2.6 times the measured."}, "notes": ["BoltzTraP2 interpolated the bands from 540 irreducible k-points. The sums over the Fermi surface are at 300 K, without spin–orbit coupling. The plasma frequency is Drude's, unscreened. All electrons are taken to have one mean free path λ, which isn't calculated. Correlations that make electrons heavier are left out.", "These are the figures of the magnetic order that is given, and can change much with that order.", "The remaining notes are on the crystal's structure and ground state.", "The magnetic orders were compared without spin–orbit coupling, which is strong on Ta, and can change which is lowest."], "caution": "Some of these results are doubtful; see the notes after them.", "structure": {"cell": {"a": 3.427, "c": 97.103}, "sites": [["Ta", "3a", 0, 0, 0], ["Ta", "3a", 0, 0, 0.1993], ["Ta", "3a", 0, 0, 0.4004], ["Ta", "3a", 0, 0, 0.5996], ["Mo", "3a", 0, 0, 0.8], ["Se", "3a", 0, 0, 0.0498], ["Se", "3a", 0, 0, 0.0843], ["Se", "3a", 0, 0, 0.2491], ["Se", "3a", 0, 0, 0.2836], ["Se", "3a", 0, 0, 0.45], ["Se", "3a", 0, 0, 0.4833], ["Se", "3a", 0, 0, 0.6495], ["Se", "3a", 0, 0, 0.6839], ["Se", "3a", 0, 0, 0.8488], ["Se", "3a", 0, 0, 0.8832]], "relaxed_in": "r²SCAN+rVV10", "starting_structure": "a calculated one from the Materials Project"}, "values": {"plasma_frequency_eV": 1.99, "rms_fermi_velocity_1e5_m_per_s": 2.96, "resistivity_times_mean_free_path_1e-16_ohm_m2": 38.3, "lowest_plasma_frequency_eV": 0.2, "highest_plasma_frequency_eV": 2.43, "resistivity_times_mean_free_path_along_best_axis_1e-16_ohm_m2": 25.6, "resistivity_times_mean_free_path_along_worst_axis_1e-16_ohm_m2": null, "spin_polarisation_of_current_percent": 0}, "ground_state": {"method": "r²SCAN+rVV10", "program": "dft", "energy_above_hull_meV_per_atom": 11, "magnetic_order": "ferromagnetic", "kind_of_order_is_decided_in_this_method": false}, "notes_on_the_results": {"notes": ["The plasma frequency is 2.43 eV in the ab plane and 0.20 along c, with a root mean square of 1.99.", "The resistivity times λ is 25.6 × 10⁻¹⁶ Ω m² in the ab plane and 3200 along c, with a harmonic mean of 38.3. A product of over 999 isn't given as a value, since it is only rough, and the k-mesh's noise can make it far too low.", "The mean plasma frequency is 1.41 eV for the majority spin and 1.41 eV for the minority spin, which add in squares. In these sums the two spins have 0.12 and 0.26 states per eV and atom, with root-mean-square velocities of 3.70 and 2.53 × 10⁵ m/s. With one relaxation time, the current's spin polarisation is 0%.", "A plasma frequency under 0.2 eV may be mostly the k-mesh's noise.", "The remaining notes are on the crystal's structure and ground state.", "The crystal lies 11 meV per atom above another structure of this formula, one from the Materials Project in space group Cm.", "The magnetic order is undecided, since the lowest states are too close to rank with confidence. DFT often gives a metal weak moments that the real one lacks, so this one's may not be real."]}, "run_times": {"this_property": ["r²SCAN+rVV10 single point with band energies, 7 runs (15 atoms, 512 k-points, spin-polarised): from 88 s (bands at 30 k-points) to 4.0 min (bands at 320 k-points) on 16 vCPUs, summing to 18 min.", "BoltzTraP2, band interpolation and Boltzmann transport, 4 runs (15 atoms, 12 bands): from 4 s (30 irreducible k-points) to 7 s (540 irreducible k-points) on 4 vCPUs (Intel Xeon), summing to 19 s.", "Together these used 4.8 vCPU-hours."]}}